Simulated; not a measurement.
{"formula": "BiAlSbO6", "space_group": "P-31c", "property": "Mössbauer parameters", "of": {"nucleus": "121Sb"}, "method": {"name": "r²SCAN", "program": "dft", "known_error": "In our tests its isomer shifts missed 16 measured ones by 0.5 mm/s on average, and its quadrupole couplings missed 83 measured ones of various elements, three of them Sb's, by 10% in the median."}, "notes": ["The parameters are for atoms at rest. Velocities are for the γ ray of 37.13 keV. The coupling is eQVzz, for the ground level's tabulated quadrupole moment Q of −543 mb (Stone, IAEA, INDC(NDS)-0833, 2021).", "The isomer shift is against InSb, from the density at the nucleus by a straight line that is fitted to the measured shifts of 16 sites. In our tests that line put InSb itself at +0.47 mm/s, and not at zero. How well it ranks similar crystals hasn't been tested.", "Spin–orbit coupling is left out, which can move the gradients at and beside Bi and Sb. In our tests it moved some heavy elements' by next to nothing, and Bi's in Bi₂Se₃ by over half.", "The remaining notes are on the crystal's structure and ground state.", "By the formula's charges, its Bi or Sb has a partly filled s shell, so in the real crystal those ions may split into two valences and open a gap. In our tests BaBiO₃, SrBiO₃ and BiO₂ were metals with one Bi site, but had gaps in lower forms with two."], "values": {"sites": {"Sb": {"isomer_shift_mm_per_s": 8.07, "quadrupole_coupling_mm_per_s": -2.46, "Vzz_1e21_V_per_m2": 5.61, "asymmetry": 0, "Vzz_axis": "along c"}}}, "structure": {"cell": {"a": 5.117, "c": 9.436}, "sites": [["Bi", "2b", 0, 0, 0], ["Al", "2c", "1/3", "2/3", 0.25], ["Sb", "2d", "2/3", "1/3", 0.25], ["O", "12i", 0.0106, 0.368, 0.1392]], "relaxed_in": "r²SCAN", "starting_structure": "a calculated one from the Alexandria database"}, "ground_state": {"method": "r²SCAN", "program": "dft", "energy_above_hull_meV_per_atom": 70, "magnetic_order": "none"}, "notes_on_the_results": {"notes": ["By Löwdin's projections, Sb's valence shell holds 0.97 s and 1.75 p electrons, of which the p orbital along the axis of Vzz holds 0.58 electrons, and the two across it 0.59 each on average. These counts move charge from anions to cations, so they compare only between sites with like neighbours, and to about 0.03 electron. In our tests an imbalance of under 0.2 electron followed the gradient poorly. In a few test crystals an s electron was worth about −19 mm/s of shift, and a p electron +1."]}, "run_times": {"this_property": ["r²SCAN single point with electric field gradients, 2 runs (18 atoms): 10 s (600 k-points) and 12 s (1,183 k-points) on 16 vCPUs (AMD EPYC).", "r²SCAN single point (18 atoms, 600 k-points): 10 s on 16 vCPUs (AMD EPYC).", "Together these used 8.5 vCPU-minutes."]}}